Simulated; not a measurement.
{"formula": "Pt6AgZn", "space_group": "P4/mmm", "property": "Bader charges", "method": {"name": "r²SCAN, with Bader's analysis of the density", "program": "our DFT code", "known_error": "In our tests on over 100 crystals, our DFT code's and VASP's mean charges of an element differed by 0.01 e in the median, and by about 0.3 e at most, in perchlorates, where our DFT code's match a calculation with all the electrons."}, "notes": ["Sites are numbered by element in the order of the structure's list, and are given only where an element's atoms differ by 0.05 e or more.", "A Bader charge is not an oxidation state: in a salt it's usually smaller, and in an alloy it also counts how the atoms share the space.", "Our own script averages the atoms' charges, and gives any maximum of the density on a bond between two like atoms of a non-metal or metalloid to those atoms.", "Electrons between the atoms, as in an electride, count as an atom's unless the density has a maximum there.", "The values leave out spin–orbit coupling."], "values": {"mean_charges_e": {"Pt": -0.2, "Ag": 0.35, "Zn": 0.84}, "charges_of_unlike_sites_e": {"Pt1": -0.16, "Pt2": -0.21, "Pt3": -0.2}, "mean_basin_volumes_Å3": {"Pt": 16.4, "Ag": 13.4, "Zn": 9.6}}, "structure": {"cell": {"a": 3.937, "c": 7.85}, "sites": [["Pt", "1a", 0, 0, 0], ["Pt", "1b", 0, 0, 0.5], ["Pt", "4i", 0, 0.5, 0.258], ["Ag", "1c", 0.5, 0.5, 0], ["Zn", "1d", 0.5, 0.5, 0.5]], "relaxed_in": "r²SCAN", "starting_structure": "a calculated one from the Alexandria database"}, "ground_state": {"method": "r²SCAN", "program": "our DFT code", "energy_above_hull_meV_per_atom": 36, "magnetic_order": "none"}, "run_times": {"this_property": ["Our DFT code, r²SCAN single point with Bader charges (8 atoms, 810 k-points): 26 s on 4 vCPUs (AMD EPYC)."]}}